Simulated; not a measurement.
{"formula": "SrCd2Sb2", "space_group": "P-3m1", "property": "relaxed structure and ground state", "method": {"name": "r²SCAN+D4", "program": "dft", "in_general": "The crystal is relaxed with density functional theory in a plane-wave PAW code, using r²SCAN+D4, with spin. That is r²SCAN, a meta-GGA functional, with the D4 correction for dispersion forces. DFT starts from a learned potential's guess (PET-MAD or PET-OMat) where that lies near the starting structure, and from the starting structure too where the guess goes far. A few collinear magnetic orders are tried wherever a moment survives, and the relaxation keeps the starting symmetry unless such an order lowers it. All this is at 0 K, for perfectly ordered crystals, without zero-point energy, spin–orbit coupling or a Hubbard U. D4 adds an attraction between pairs of atoms, whose strength goes by their elements, their numbers of neighbours and their estimated charges, and a term for triples. For many elements the pairs' strength can change abruptly with the number of neighbours, which put steps of up to 40 meV per atom in the energies of their measured crystals as we scaled the cells. Such steps turned up with Be, Na, Mg, K, Ca, Cr, Mn, Fe, Co, Ni, Rb, Sr, Tc, Ru, Pd, In, Sn, Cs, Ba, Eu, Re, Os, Tl and Pb, though seldom with some of them. Smaller ones, of up to about 7 meV per atom, also turned up with some of the other elements, most often Mo and W."}, "notes": ["The dispersion term of r²SCAN+D4 can change abruptly with an atom's number of neighbours. As we scaled measured crystals' cells, this put steps of up to 14 meV per atom in the energies of some with Sr. We didn't check this crystal or its elements' references for such a step. One could make its cell and energy wrong."], "values": {"volume_Å3_per_atom": 30.36, "density_g_per_cm3": 6.08, "formation_energy_eV_per_atom": -0.645, "band_gap_eV": 0.37, "least_direct_gap_eV": 0.42, "magnetic_order": "none"}, "structure": {"cell": {"a": 4.731, "c": 7.832}, "sites": [["Sr", "1a", 0, 0, 0], ["Cd", "2d", "1/3", "2/3", 0.3688], ["Sb", "2d", "1/3", "2/3", 0.7492]], "relaxed_in": "r²SCAN+D4", "starting_structure": "a measured one from the Crystallography Open Database", "before_relaxation": {"space_group": "P-3m1", "cell": {"a": 4.709, "c": 7.822}, "sites": [["Sr", "1a", 0, 0, 0], ["Cd", "2d", "1/3", "2/3", 0.3692], ["Sb", "2d", "1/3", "2/3", 0.7492]]}}, "measured": ["Measured at an unlisted temperature: a = 4.709 Å and c = 7.822 Å (Zeitschrift für Naturforschung B 33, 382, 1978; COD 7221362). The relaxed volume is 1.1% larger. In the measured cell, the relaxed fractional coordinates put every atom within 0.01 Å of its measured place."], "notes_on_the_results": {"notes": ["Relaxed SrCd₂Sb₂: space group P-3m1, 5 atoms in the primitive cell, 30.36 Å³ per atom, 6.08 g/cm³", "Neighbours: Sr has 6 Sb at 3.36 Å [octahedron]. Cd has 4 Sb (3 at 2.88 and 1 at 2.98 Å) and 3 Cd at 3.42 Å. Sb has 4 Cd (3 at 2.88 and 1 at 2.98 Å) and 3 Sr at 3.36 Å. The shortest Sr–Cd distance is 3.98 Å.", "Formation energy: −0.645 eV per atom, from fcc Sr (space group Fm-3m, ferromagnetic in r²SCAN+D4, unlike the real metal; the moments lower it by about 8 meV per atom), hcp Cd (space group P6_3/mmc) and rhombohedral Sb (space group R-3m).", "Magnetism: no moments survive from a start with parallel spins.", "Band gap (r²SCAN+D4): 0.37 eV, indirect, from Γ to a point near k = (0, 0, 0.16). At their nearest, the two edges' k-points lie 0.13 Å⁻¹ apart. The least direct gap is 0.42 eV, at a point near k = (0, 0, 0.06). Here k is in the reciprocal axes of the conventional cell."]}, "run_times": {"this_calculation": ["r²SCAN+D4 single point, 4 runs (5 atoms): from 7 s (108 k-points, light settings) to 10 s (108 k-points, spin-polarised, light settings) on 4 vCPUs (Intel Xeon), summing to 36 s.", "r²SCAN+D4 relaxation (5 atoms, 144 k-points, 5 steps): 11 s on 4 vCPUs (Intel Xeon).", "r²SCAN+D4 single point with band energies, 4 runs (5 atoms, 196 k-points): from 8 s (bands at 9 k-points) to 21 s (bands at 125 k-points) on 4 vCPUs (Intel Xeon), summing to 50 s.", "Together these used 6.5 vCPU-minutes."]}}